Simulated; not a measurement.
{"formula": "Cs2Mn3S4", "space_group": "C222", "property": "refractive index and optical absorption", "method": {"name": "r²SCAN+rVV10 by independent particles, moved to HSE06's gap, without excitons, local fields, phonons or spin–orbit coupling", "program": "dft", "known_error": "We have no test on magnets, and in our tests on 54 other crystals with direct gaps over 1.2 eV, it missed the refractive index measured below the gap by 3% on average."}, "notes": ["In a magnet one shift for all transitions is crude, and those within an ion's own shell, which colour many such crystals, are missing.", "The onsets share the error of HSE06's gap. In our tests on 44 magnetic insulators of 3d metals, HSE06 missed the measured gap, mostly an edge of absorption, by 0.7 eV on average, and was usually too wide.", "Coordinates of k are in the reciprocal axes of the conventional cell.", "The remaining notes are on the crystal's structure and ground state.", "Without a U, the gap in r²SCAN+rVV10 of a compound with moments on an open d shell can be several times too narrow.", "r²SCAN+rVV10 can choose the wrong magnetic order, or give one to a crystal that really has none."], "values": {"refractive_index_at_long_wavelengths": 2.15, "electronic_permittivity": 4.61, "refractive_index_at_589_nm": 2.24, "refractive_index_at_589_nm_by_polarisation": {"along a": 2.29, "along b": 2.15, "along c": 2.29}, "birefringence_at_long_wavelengths": 0.11, "birefringence_at_589_nm": 0.141, "abbe_number": 15, "onset_of_direct_absorption_at_1_per_μm_eV": 3.4, "onset_above_band_gap_eV": 0.23, "onset_of_direct_absorption_at_10_per_μm_eV": 3.73, "direct_absorption_at_589_nm_per_μm": 0, "efficiency_of_an_ideal_solar_cell_0.5_μm_thick_by_direct_absorption_percent": 1.6}, "structure": {"cell": {"a": 5.734, "b": 14.011, "c": 5.732}, "sites": [["Cs", "4k", 0.25, 0.25, 0.2572], ["Mn", "2a", 0, 0, 0], ["Mn", "2b", 0, 0.5, 0], ["Mn", "2c", 0.5, 0, 0.5], ["S", "8l", 0.2398, 0.4058, 0.7607]], "relaxed_in": "r²SCAN+rVV10", "starting_structure": "a calculated one from the Alexandria database"}, "ground_state": {"method": "r²SCAN+rVV10", "program": "dft", "energy_above_hull_meV_per_atom": 12, "magnetic_order": "ferrimagnetic"}, "notes_on_the_results": {"notes": ["Every transition is moved up by 1.11 eV, which makes the least direct gap 3.38 eV, as in HSE06. The band gap in HSE06 is 3.18 eV, and without a phonon or the flip of a spin nothing is absorbed between the two.", "The transition across r²SCAN+rVV10's least direct gap, at the zone-boundary point k = (0, 1, 0), is allowed: its Kane energy 2|p|²/m is 1.63 eV, as a mean over polarisations (2.5 along a, 0.17 along b and 2.2 along c). That is summed over the 3 transitions within about 0.03 eV of the lowest.", "The polarisations' onsets lie close together: their spread, from where one reaches 1 per μm to where all do, is 0.06 eV.", "Up to 10 eV, the mean ε₂, smoothed by 0.1 eV, has peaks of 5.0 at 4.5 eV, 4.5 at 5.3 eV and 5.1 at 8.4 eV.", "Sunlight (AM1.5G) offers 1.1 mA/cm² above the band gap of 3.18 eV, of which a film 500 nm thick on a mirror, with no reflection at its front, absorbs 0.6 by direct transitions. With only the radiative loss of a perfect absorber with that gap, a film's efficiency would be 1.6%.", "The remaining notes are on the crystal's structure and ground state.", "The crystal lies 12 meV per atom above another structure of this formula, a measured one (COD 1539883) in space group Ibam."]}, "run_times": {"this_property": ["HSE06 single point with band energies (9 atoms, 36 k-points, bands at 4 k-points, spin-polarised): 28 s on 16 vCPUs (Intel Xeon).", "r²SCAN+rVV10 single point with independent-particle optics (9 atoms, 160 k-points, 80-point k-mesh for the optics, 104 bands, k·p interpolation between the k-points, spin-polarised): 44 s on 16 vCPUs (Intel Xeon).", "r²SCAN+rVV10 single point with independent-particle optics (9 atoms, 160 k-points, 1 k-point for the optics, 32 empty bands, spin-polarised): 45 s on 16 vCPUs (Intel Xeon).", "Together these used 31 vCPU-minutes."]}}